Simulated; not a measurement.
{"formula": "IrPd2Al3", "space_group": "P4/mmm", "property": "Mössbauer parameters", "of": {"nucleus": "193Ir"}, "method": {"name": "r²SCAN", "program": "dft", "known_error": "These runs use's own PAW data, which differ from the ground state's."}, "notes": ["Spin–orbit coupling is left out, which can move the gradients at and beside Ir. In our tests it moved some heavy elements' by next to nothing, and Bi's in Bi₂Se₃ by over half."], "values": {"sites": {"Ir": {"isomer_shift_mm_per_s": -0.35, "quadrupole_splitting_mm_per_s": 0.5, "Vzz_1e21_V_per_m2": 3.24, "asymmetry": 0, "Vzz_axis": "along c"}}}, "structure": {"cell": {"a": 2.968, "c": 9.493}, "sites": [["Ir", "1a", 0, 0, 0], ["Pd", "2g", 0, 0, 0.3296], ["Al", "1d", 0.5, 0.5, 0.5], ["Al", "2h", 0.5, 0.5, 0.1618]], "relaxed_in": "r²SCAN", "starting_structure": "a calculated one from the Alexandria database"}, "ground_state": {"method": "r²SCAN", "program": "dft", "energy_above_hull_meV_per_atom": 29, "magnetic_order": "none"}, "notes_on_the_results": {"notes": ["The parameters are for atoms at rest. Velocities are for the γ ray of 73 keV. The splitting has the sign of eQVzz, for the ground level's tabulated quadrupole moment Q of +751 mb (Stone, IAEA, INDC(NDS)-0833, 2021).", "By Löwdin's projections in the DFT code, Ir's d orbitals hold 8.20 electrons, and dxy + dx²−y² − (dxz + dyz)/2 − dz² is −0.12, with z along the axis of Vzz. These counts move charge from anions to cations, so they compare only between sites with like neighbours, and to about 0.03 electron. A positive imbalance makes Vzz more positive, but uneven p orbitals, which aren't counted, often outweigh it.", "The isomer shift is against Ir metal, from the density at the nucleus by a straight line that is fitted to the measured shifts of 7 sites. So few sites make the known error itself unsure, and five of them are complex ions, which we calculated in salts of our own choice."]}, "run_times": {"this_property": ["r²SCAN single point with electric field gradients (6 atoms, 4,704 k-points): 41 s on 4 vCPUs (Intel Xeon).", "r²SCAN single point with electric field gradients on a coarser k-mesh as a check (6 atoms, 2,250 k-points): 32 s on 4 vCPUs (Intel Xeon).", "r²SCAN single point (6 atoms, 1,152 k-points): 7 s on 4 vCPUs (AMD EPYC).", "Together these used 5.3 vCPU-minutes."]}}